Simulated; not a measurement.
{"formula": "Al2O3", "space_group": "C2/m", "property": "spin–orbit splittings at the band edges", "method": {"name": "r²SCAN with spin–orbit coupling", "program": "dft", "known_error": "In our tests on 11 semiconductors with no atom heavier than tellurium, r²SCAN's split-off energies were typically 5% under the measured ones (in Carrier and Wei, arXiv:cond-mat/0403409), while its gaps are usually too narrow, and its spin splittings have had only one test against measurement (Sakano et al., arXiv:1205.3005)."}, "notes": ["The bands, and so the gap, were made self-consistent with spin–orbit coupling, with no atom moved.", "The crystal has an inversion, which with time reversal keeps every level twofold, so no band's spins are split.", "Coordinates of k are in the reciprocal axes of the conventional cell.", "The remaining notes are on the crystal's structure and ground state.", "A crystal with this formula and space group has been made, but this one began from another, predicted structure, and needn't have the same arrangement of atoms.", "The gap in r²SCAN is typically 20 to 30% too narrow, by our tests."], "structure": {"cell": {"a": 9.663, "b": 5.623, "c": 13.546, "beta": 90.57}, "sites": [["Al", "4e", 0.25, 0.25, 0], ["Al", "4i", 0.0027, 0, 0.1224], ["Al", "4i", 0.1664, 0, 0.6609], ["Al", "4i", 0.3246, 0, 0.2072], ["Al", "4i", 0.3329, 0, 0.4528], ["Al", "4i", 0.348, 0, 0.8396], ["Al", "8j", 0.0791, 0.2445, 0.34], ["O", "4i", 0.0037, 0, 0.7418], ["O", "4i", 0.1638, 0, 0.4063], ["O", "4i", 0.177, 0, 0.9165], ["O", "4i", 0.3211, 0, 0.0791], ["O", "4i", 0.3361, 0, 0.5874], ["O", "4i", 0.4945, 0, 0.7475], ["O", "8j", 0.0846, 0.2477, 0.5938], ["O", "8j", 0.0953, 0.2509, 0.0862], ["O", "8j", 0.2394, 0.2711, 0.2544]], "relaxed_in": "r²SCAN", "starting_structure": "a calculated one from the Alexandria database"}, "values": {"r²SCAN_gap_without_the_coupling_eV": 4.89, "r²SCAN_gap_with_the_coupling_eV": 4.89, "valence_top_at": "zone-boundary point k = (0, 0, 0.5)", "conduction_bottom_at": "Γ", "valence_spin_splitting_meV": 0, "valence_spin_splitting_coefficient_α_eV_Å": 0, "conduction_spin_splitting_meV": 0, "conduction_spin_splitting_coefficient_α_eV_Å": 0}, "measured": ["Measured on Al2O3 (phase not stated): band gap 8.8 eV (direct).", "Measured on Al2O3 (hR10, R-3c): band gap 8.7 eV (ceramic, >99% purity).", "Measured on Al2O3 (α, R-3c): band gap 8.8 eV (direct)."], "ground_state": {"method": "r²SCAN", "program": "dft", "energy_above_hull_meV_per_atom": 53, "magnetic_order": "none"}, "notes_on_the_results": {"notes": ["Without the coupling, neither edge is a threefold level that lies clear of the other bands, so no split-off energy is given.", "The remaining notes are on the crystal's structure and ground state.", "The crystal lies 53 meV per atom above another structure of this formula, a measured one (COD 2300448) in space group R-3c."]}, "run_times": {"this_property": ["r²SCAN+SOC single point with band energies (40 atoms, 32 k-points, with a search for the band edges over many further k-points): 24 s on 16 vCPUs (AMD EPYC)."]}}